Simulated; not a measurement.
{"formula": "Ba7Ca2Mn3V2O20", "space_group": "R-3m", "property": "orbital make-up of the electronic states", "method": {"name": "r²SCAN+U (U = 1.7 eV on Mn and 1 eV on V), with Löwdin's projections of the states", "program": "our DFT code", "known_error": "In our tests on eleven compounds of Cr to Ni, VASP's U, which acts on other orbitals than our DFT code's, gave the d states 1 to 9 points more of the valence edge, in one made the lowest empty state another band's, and moved the d states' centre up by up to 0.4 eV and the anion's p down by up to 0.6 in the five where those were compared, while another choice of orbitals often changes a share by 10 to 60% of itself."}, "notes": ["Our DFT code projects the states on free atoms' orbitals, made orthogonal by Löwdin's method, and our own script averages over energy, so counts and shares are approximate.", "A shell's centre is the mean energy of the middle 80% of its filled states, over all its element's atoms, and its marks are the means around their 10% and 90% points. Its count includes its share of the bonds, so a formally empty shell has one too.", "What a shell has below the lowest energy that is counted, as in the 2s bands of N, O and F, is left out, so its count can be short.", "Energies are from the valence-band top, and states are counted down to −12 eV, or −17 for Ba 5p. A shell may have gaps between its marks, so its centre is a mean and needn't be a level. Weight in a distant band can pull a mark far out, and the centre too.", "The U lowers the filled states of the shell that it acts on and raises the empty ones, so these figures depend on its size.", "The shares of the highest filled and the lowest empty state are means over any states that are degenerate with them. Those within 0.3 eV can differ, since a flatter band nearby can outweigh that state.", "The rest of the states lies in shells that aren't named, such as most elements' outer s, or in no orbital, as between the atoms. Most metals' empty p shells aren't projected on, so their neighbours' counts and shares take in part of that weight.", "The empty d shells of Ba and Ca are projected on for the shares, and not for the counts.", "The d shells of Ba and Ca are wide enough to take in part of the neighbours' states, so their weight in the filled states can be too high.", "These states are calculated without spin–orbit coupling, which would split Ba 5p.", "The remaining notes are on the crystal's structure and ground state.", "In our tests on oxides, the gap in r²SCAN with a U missed measured ones by 0.5 eV on average, and was about as often too wide as too narrow.", "r²SCAN+U can choose the wrong magnetic order, or give one to a crystal that really has none."], "structure": {"cell": {"a": 5.839, "c": 51.516}, "sites": [["Ba", "3a", 0, 0, 0], ["Ba", "6c", 0, 0, 0.1456], ["Ba", "6c", 0, 0, 0.2264], ["Ba", "6c", 0, 0, 0.3885], ["Ca", "6c", 0, 0, 0.0746], ["Mn", "3b", 0, 0, 0.5], ["Mn", "6c", 0, 0, 0.451], ["V", "6c", 0, 0, 0.3029], ["O", "6c", 0, 0, 0.3355], ["O", "18h", 0.1462, 0.8538, 0.4768], ["O", "18h", 0.1527, 0.8473, 0.5689], ["O", "18h", 0.1594, 0.8406, 0.7088]], "relaxed_in": "r²SCAN+U (U = 1.7 eV on Mn and 1 eV on V)", "starting_structure": "a calculated one from the Materials Project"}, "values": {"filled_shells": {"Ba 5p": {"electrons_per_atom": 5.9, "centre_eV": -11.11, "lower_mark_eV": -11.9, "upper_mark_eV": -10.1}, "Mn 3d": {"electrons_per_atom": 4.8, "centre_eV": -3.46, "lower_mark_eV": -5.0, "upper_mark_eV": -0.7}, "V 3d": {"electrons_per_atom": 3.0, "centre_eV": -4.51, "lower_mark_eV": -4.9, "upper_mark_eV": -4.0}, "O 2p": {"electrons_per_atom": 5.1, "centre_eV": -2.56, "lower_mark_eV": -4.6, "upper_mark_eV": -0.5}}, "shares_within_0.3_eV_of_the_valence_band_top_percent": {"O 2p": 83, "Mn 3d": 11, "Ba 5d": 2, "Ca 3d": 1, "the rest": 3}, "shares_within_0.3_eV_of_the_conduction_band_bottom_percent": {"V 3d": 68, "O 2p": 24, "Ba 5d": 3, "Ca 3d": 1, "Mn 3d": 1, "the rest": 3}, "shares_of_the_highest_filled_state_percent": {"O 2p": 99, "the rest": 1}, "shares_of_the_lowest_empty_state_percent": {"V 3d": 68, "O 2p": 19, "Ba 5d": 4, "Ca 3d": 1, "Mn 3d": 1, "the rest": 6}}, "ground_state": {"method": "r²SCAN+U", "program": "our DFT code", "energy_above_hull_meV_per_atom": 0, "magnetic_order": "antiferromagnetic"}, "notes_on_the_results": {"notes": ["The highest energy at which Ba 5p holds most of the states is −10.51 eV, and the next band begins 5.00 eV above that."]}, "run_times": {"this_property": ["Our DFT code, r²SCAN+U single point with density of states, 2 runs (68 atoms, 45 k-points, 240-point k-mesh for the density of states, spin-polarised): 18 min each on 16 vCPUs (AMD EPYC).", "Of these, the runs added for the analysis of the shells (methods run: r²SCAN+U) used 4.9 vCPU-hours.", "Of these, the runs added for the analysis of the band edges (methods run: r²SCAN+U) used 4.9 vCPU-hours.", "A calculation may also rest on runs that weren't added for it."]}}